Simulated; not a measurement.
{"formula": "Sr6Bi2PS", "space_group": "P2_1/c", "property": "relaxed structure and formation energy", "method": {"name": "r²SCAN+rVV10", "program": "dft"}, "notes": ["A learned potential took the relaxation's first steps, and DFT finished it. No distortion of lower symmetry was looked for, except any that an order of spins or orbitals brings, so the crystal may be unstable against one.", "The hull is built from a list of measured and predicted phases of these elements, in the same method. Most of those were relaxed by a learned potential and then loosely by DFT, which in a few left the potential's cell as it was.", "Without spin–orbit coupling, which lowers free atoms of Tl, Pb, Bi and Po, the cohesive energy is too high.", "The states at the Fermi level are averaged over about 0.1 eV.", "A label such as Sr1 counts that element's sites, in the structure's order.", "Our list of phases has no other structure of this formula, so none was compared."], "caution": "Some of these results are doubtful; see the notes after them.", "structure": {"cell": {"a": 7.568, "b": 8.566, "c": 13.406, "beta": 124.23}, "sites": [["Sr", "4e", 0.1314, 0.041, 0.2495], ["Sr", "4e", 0.2362, 0.6948, 0.0572], ["Sr", "4e", 0.3775, 0.1885, 0.0583], ["Bi", "4e", 0.2891, 0.0921, 0.7479], ["P", "2a", 0, 0, 0], ["S", "2d", 0.5, 0, 0.5]], "relaxed_in": "r²SCAN+rVV10", "before_relaxation": {"source": "a calculated one from the Alexandria database", "space_group": "P2_1/c", "cell": {"a": 7.681, "b": 8.584, "c": 13.603, "beta": 124.36}, "sites": [["Sr", "4e", 0.1346, 0.0388, 0.2489], ["Sr", "4e", 0.2381, 0.6964, 0.0561], ["Sr", "4e", 0.3734, 0.1895, 0.0578], ["Bi", "4e", 0.285, 0.0885, 0.7477], ["P", "2a", 0, 0, 0], ["S", "2d", 0.5, 0, 0.5]]}}, "values": {"formation_energy_eV_per_atom": -1.343, "energy_above_hull_meV_per_atom": 86, "cohesive_energy_eV_per_atom": 3.68, "band_gap_eV": 0.0, "states_at_fermi_level_per_eV_per_atom": 0.3, "unenhanced_sommerfeld_coefficient_mJ_per_K2_per_mol_of_atoms": 0.71, "density_g_per_cm3": 4.65, "volume_Å3_per_atom": 35.93, "magnetic_order": "ferromagnetic", "kind_of_order_is_decided_in_this_method": false, "net_moment_μB_per_formula_unit": 0.99, "formation_energy_with_spin_orbit_eV_per_atom": -1.333, "band_gap_with_spin_orbit_eV": 0.0, "states_at_fermi_level_with_spin_orbit_per_eV_per_atom": 0.3, "dimensions_of_bonding": 3, "is_polar": false, "nearest_neighbours_Å": {"Sr–P": 2.92, "Sr–S": 2.94, "Sr–Bi": 3.37}, "neighbours": {"Sr1": "1 P at 2.92 Å, 1 S at 2.94 Å (P–Sr–S 142°) and 2 Bi at 3.37 and 3.40 Å [SrPSBi₂, with angles of 90 to 142°]", "Sr2": "1 P at 3.01 Å, 1 S at 3.01 Å (P–Sr–S 143°) and 3 Bi (1 at 3.40, 1 at 3.54 and 1 at 3.87 Å)", "Sr3": "1 P at 2.98 Å, 1 S at 3.07 Å and 3 Bi (1 at 3.39, 1 at 3.51 and 1 at 3.91 Å)", "Bi": "8 Sr at 3.37 to 3.91 Å [1 more Sr at 4.51 Å]", "P": "6 Sr (2 at 2.92, 2 at 2.98 and 2 at 3.01 Å) [PSr₆ octahedron, angles 87 to 93°]", "S": "6 Sr (2 at 2.94, 2 at 3.01 and 2 at 3.07 Å) [SSr₆ octahedron, angles 85 to 95°]"}, "lowest_mixture_of_other_formulas": [{"formula": "Sr5Bi2P", "space_group": "Pnma", "share_of_atoms": 0.8, "formation_energy_eV_per_atom": -1.163, "structure_is_by_analogy": true}, {"formula": "SrS", "space_group": "Fm-3m", "share_of_atoms": 0.2, "formation_energy_eV_per_atom": -2.489, "structure_is_from": "the Materials Project"}], "energy_above_that_mixture_meV_per_atom": 86}, "notes_on_the_results": {"notes": ["The values with spin–orbit coupling rest on a further run, with no atom moved and the spins started along c. All the others leave it out. The coupling's change in the states at the Fermi level is only rough, above all near a band's edge, since its tetrahedra aren't corrected for the bands' curvature. The states vary steeply with energy near the Fermi level, so their average can be far from the density at that level itself.", "A rougher run with slight opposed spins ended close enough in energy to parallel spins that those may not be the lowest, so the kind of order isn't decided.", "The formation energy is relative to fcc Sr (ferromagnetic in r²SCAN+rVV10, unlike the real metal; the moments lower that metal by about 8 meV per Sr atom), rhombohedral Bi, black P (measured enthalpies usually start from red P or else from white P, which lies higher) and orthorhombic S₈.", "DFT often gives a metal weak moments that the real one lacks, so this one's may not be real."], "on_the_method": {"known_error": "On compounds with a large volume per atom in our tests, it missed measured formation enthalpies by 0.06 eV per atom and volumes by 1.7% on average. Its competing phases and elements may have used any of our builds. Put on one zero, their energies agreed within 0.13 meV per atom in nine of ten, but about one magnetic run in fifty ended in another state."}}, "run_times": {"relaxation_and_ground_state": ["The learned potential PET-MAD, first guess at the structure, which DFT may not use (20 atoms): 18 s on 4 vCPUs (AMD EPYC).", "r²SCAN+rVV10 single point, 11 runs (20 atoms): from 14 s (72 k-points, light settings) to 74 s (72 k-points, spin-polarised, light settings) on 16 vCPUs, summing to 7.5 min.", "r²SCAN+rVV10 relaxation, 5 runs (20 atoms): from 44 s (60 k-points, 5 steps) to 2.1 min (140 k-points, spin-polarised, 2 steps) on 16 vCPUs (Intel Xeon), summing to 6.8 min.", "r²SCAN+rVV10 single point with band energies (20 atoms, 140 k-points, bands at 119 k-points, spin-polarised): 2.3 min on 16 vCPUs (Intel Xeon).", "r²SCAN+rVV10 single point with density of states (20 atoms, 36 k-points, 288-point k-mesh for the density of states, spin-polarised): 66 s on 16 vCPUs (Intel Xeon).", "r²SCAN+rVV10+SOC single point with density of states (20 atoms, 36 k-points, 288-point k-mesh for the density of states): 3.5 min on 16 vCPUs (Intel Xeon).", "Together these used 5.7 vCPU-hours."]}}